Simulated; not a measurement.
{"material": "amorphous Si₀.₉Sc₀.₁O₁.₉₅ on 4H-SiC", "family": "amorphous insulators on GaN and silicon carbide", "design": {"channel": "4H-SiC", "host": "Si", "guest": "Sc", "share": 0.1, "nitrogen": 0}, "what": "one periodic stack of amorphous Si₀.₉Sc₀.₁O₁.₉₅ and 4H-SiC(0001), with two interfaces", "formula": "Sc4C120H24O84Si153", "method": "Quenched from the melt with the learned potential PET-MAD, and partly relaxed in r²SCAN with the channel's inner planes held. The barriers use this stack's line-up, HSE06 edges for the channel, and dielectric-dependent PBE0 edges for the vibrating glass. The channel is two mirrored halves, whose backs are capped with hydrogen and face each other across a gap.", "check_against_measurements": {"summary": "Barriers for holes were compared with 18 photoemission values from three groups, mostly of simple oxides on GaN. A change of insulator within one group's values was 0.63 eV off, against 1.03 eV for predicting no change, but among the metal oxides alone it was hardly better than predicting no change. Barriers for electrons failed the same check (1.6 eV off, no better than no change), and oxynitrides, the interface's own dipole and the other properties are unchecked.", "properties": {"barrier for holes": {"bar": "missed, with an error in a change of 0.63 eV, where 0.5 was allowed and predicting no change gives 1.03", "least_change_taken_as_resolved": "0.65 eV"}}, "failed": {"barrier for electrons": "an error in a change of 1.63 eV, against a bar of 0.50 and 1.60 for predicting no change"}}, "known_limit": "Against 12 measured cases on GaN and SiC, ten of this method's conduction edges were within about 0.8 eV, as often high as low. MgO's was about 3 eV too low, and that of an oxide of Al and Ti 1.5 eV too high. So a change in the barrier for electrons between insulators was no better than predicting none.", "caveats": ["By our own rule, a cell is partly crystallised if its cations' strongest Bragg peak is over half a perfect crystal's. Glassy ones have 0.15 to 0.4 of it, and some lie between.", "The hybrid's gaps of these glasses can miss those of real films by about 2 eV either way. Silica's is 9.9 eV against a measured 8.9 (Afanas'ev and Stesmans, 2000), and MgO's barriers on GaN are 2.3 eV for holes and 0.1 for electrons, against a measured 1.2 and 2.8 (Supardan and colleagues, 2019)."], "against_photoemission": "This very pair wasn't compared. In the check's SiO₂ on 4H-SiC, the insulator's conduction edge over the channel's valence edge is 0.13 eV above one group's measured value, and the barrier for holes is 0.88 eV above one group's measured value. This design may miss by another amount.", "quench_ps": 13.8, "partly_crystallised": false, "strongest_bragg_peak_of_the_cations": 0.2, "barriers_ev": {"electrons": 2.716, "holes": 3.277}, "r2scan_gap_at_one_k_point_ev": 3.095, "largest_force_left_ev_angstrom": 0.037, "structure_from_learned_potential": {"lattice_angstrom": [[9.228, 5.328, 0.0], [-9.228, 5.328, 0.0], [0.0, 0.0, 45.956]], "sites_fractional": [["Si", 0.9981, 0.5017, 0.595], ["Si", 0.1635, 0.8369, 0.5964], ["Si", 0.999, 0.0009, 0.5961], ["Si", 0.1643, 0.3387, 0.5964], ["Si", 0.3335, 0.678, 0.5955], ["Si", 0.3319, 0.1813, 0.5993], ["Si", 0.5083, 0.505, 0.5958], ["Si", 0.6637, 0.8304, 0.5972], ["Si", 0.5015, 0.0052, 0.5961], ["Si", 0.6629, 0.3298, 0.598], ["Si", 0.8342, 0.671, 0.5948], ["Si", 0.8355, 0.1715, 0.5959], ["C", 0.164, 0.6702, 0.5822], ["C", 0.3323, 0.0073, 0.5849], ["C", 0.1645, 0.1709, 0.5836], ["C", 0.3363, 0.5058, 0.5847], ["C", 0.5028, 0.8389, 0.5823], ["C", 0.5006, 0.3353, 0.5831], ["C", 0.6687, 0.6709, 0.5813], ["C", 0.8309, 0.0005, 0.5842], ["C", 0.6683, 0.1696, 0.5825], ["C", 0.8289, 0.4995, 0.5837], ["C", 0.0, 0.8367, 0.5811], ["C", 1.0, 0.3366, 0.5811], ["Si", 0.166, 0.6673, 0.5413], ["Si", 0.3329, 0.0019, 0.5425], ["Si", 0.1665, 0.1672, 0.542], ["Si", 0.3338, 0.501, 0.5422], ["Si", 0.501, 0.8345, 0.5414], ["Si", 0.5001, 0.333, 0.5419], ["Si", 0.6671, 0.6676, 0.541], ["Si", 0.8325, 0.9997, 0.542], ["Si", 0.6671, 0.1674, 0.5415], ["Si", 0.8318, 0.4992, 0.5418], ["Si", 0.0001, 0.834, 0.5409], ["Si", 0.9999, 0.3336, 0.5409], ["C", 0.1667, 0.5, 0.528], ["C", 0.3333, 0.8333, 0.528], ["C", 0.1667, 1.0, 0.528], ["C", 0.3333, 0.3333, 0.528], ["C", 0.5, 0.6667, 0.528], ["C", 0.5, 0.1667, 0.528], ["C", 0.6667, 0.5, 0.528], ["C", 0.8333, 0.8333, 0.528], ["C", 0.6667, 1.0, 0.528], ["C", 0.8333, 0.3333, 0.528], ["C", 0.0, 0.6667, 0.528], ["C", 0.0, 0.1667, 0.528], ["Si", 0.1667, 0.5, 0.4867], ["Si", 0.3333, 0.8333, 0.4867], ["Si", 0.1667, 1.0, 0.4867], ["Si", 0.3333, 0.3333, 0.4867], ["Si", 0.5, 0.6667, 0.4867], ["Si", 0.5, 0.1667, 0.4867], ["Si", 0.6667, 0.5, 0.4867], ["Si", 0.8333, 0.8333, 0.4867], ["Si", 0.6667, 1.0, 0.4867], ["Si", 0.8333, 0.3333, 0.4867], ["Si", 0.0, 0.6667, 0.4867], ["Si", 0.0, 0.1667, 0.4867], ["C", 0.1667, 0.6667, 0.473], ["C", 0.3333, 0.0, 0.473], ["C", 0.1667, 0.1667, 0.473], ["C", 0.3333, 0.5, 0.473], ["C", 0.5, 0.8333, 0.473], ["C", 0.5, 0.3333, 0.473], ["C", 0.6667, 0.6667, 0.473], ["C", 0.8333, 0.0, 0.473], ["C", 0.6667, 0.1667, 0.473], ["C", 0.8333, 0.5, 0.473], ["C", 0.0, 0.8333, 0.473], ["C", 0.0, 0.3333, 0.473], ["Si", 0.1667, 0.6667, 0.4319], ["Si", 0.3333, 0.0, 0.4319], ["Si", 0.1667, 0.1667, 0.4319], ["Si", 0.3333, 0.5, 0.4319], ["Si", 0.5, 0.8333, 0.4319], ["Si", 0.5, 0.3333, 0.4319], ["Si", 0.6667, 0.6667, 0.4319], ["Si", 0.8333, 0.0, 0.4319], ["Si", 0.6667, 0.1667, 0.4319], ["Si", 0.8333, 0.5, 0.4319], ["Si", 0.0, 0.8333, 0.4319], ["Si", 0.0, 0.3333, 0.4319], ["C", 1.0, 0.5, 0.4184], ["C", 0.1667, 0.8333, 0.4184], ["C", 0.0, 0.0, 0.4184], ["C", 0.1667, 0.3333, 0.4184], ["C", 0.3333, 0.6667, 0.4184], ["C", 0.3333, 0.1667, 0.4184], ["C", 0.5, 0.5, 0.4184], ["C", 0.6667, 0.8333, 0.4184], ["C", 0.5, 1.0, 0.4184], ["C", 0.6667, 0.3333, 0.4184], ["C", 0.8333, 0.6667, 0.4184], ["C", 0.8333, 0.1667, 0.4184], ["Si", 1.0, 0.5, 0.3772], ["Si", 0.1667, 0.8333, 0.3772], ["Si", 0.0, 0.0, 0.3772], ["Si", 0.1667, 0.3333, 0.3772], ["Si", 0.3333, 0.6667, 0.3772], ["Si", 0.3333, 0.1667, 0.3772], ["Si", 0.5, 0.5, 0.3772], ["Si", 0.6667, 0.8333, 0.3772], ["Si", 0.5, 1.0, 0.3772], ["Si", 0.6667, 0.3333, 0.3772], ["Si", 0.8333, 0.6667, 0.3772], ["Si", 0.8333, 0.1667, 0.3772], ["C", 0.1667, 0.6667, 0.3634], ["C", 0.3333, 0.0, 0.3634], ["C", 0.1667, 0.1667, 0.3634], ["C", 0.3333, 0.5, 0.3634], ["C", 0.5, 0.8333, 0.3634], ["C", 0.5, 0.3333, 0.3634], ["C", 0.6667, 0.6667, 0.3634], ["C", 0.8333, 0.0, 0.3634], ["C", 0.6667, 0.1667, 0.3634], ["C", 0.8333, 0.5, 0.3634], ["C", 0.0, 0.8333, 0.3634], ["C", 0.0, 0.3333, 0.3634], ["H", 0.1667, 0.6667, 0.3402], ["H", 0.3333, 0.0, 0.3402], ["H", 0.1667, 0.1667, 0.3402], ["H", 0.3333, 0.5, 0.3402], ["H", 0.5, 0.8333, 0.3402], ["H", 0.5, 0.3333, 0.3402], ["H", 0.6667, 0.6667, 0.3402], ["H", 0.8333, 0.0, 0.3402], ["H", 0.6667, 0.1667, 0.3402], ["H", 0.8333, 0.5, 0.3402], ["H", 0.0, 0.8333, 0.3402], ["H", 0.0, 0.3333, 0.3402], ["Si", 0.0021, 0.5037, 0.9988], ["Si", 0.1634, 0.8292, 0.0017], ["Si", 0.9916, 0.0045, 0.0005], ["Si", 0.17, 0.334, 0.0001], ["Si", 0.3304, 0.6673, 0.0002], ["Si", 0.3381, 0.1613, 0.9981], ["Si", 0.4988, 0.5021, 0.9988], ["Si", 0.6593, 0.831, 0.0009], ["Si", 0.5031, 0.9981, 0.0001], ["Si", 0.6676, 0.3342, 0.9996], ["Si", 0.835, 0.6683, 0.9988], ["Si", 0.8345, 0.1724, 0.0025], ["C", 0.1649, 0.6652, 0.0148], ["C", 0.3349, 0.9973, 0.0132], ["C", 0.1678, 0.1641, 0.012], ["C", 0.3337, 0.5011, 0.0134], ["C", 0.4971, 0.832, 0.0148], ["C", 0.4981, 0.3332, 0.0122], ["C", 0.6669, 0.6669, 0.0126], ["C", 0.8276, 0.0003, 0.0144], ["C", 0.6653, 0.1674, 0.0141], ["C", 0.8343, 0.5022, 0.0134], ["C", 0.9975, 0.8382, 0.013], ["C", 0.0042, 0.3374, 0.0137], ["Si", 0.1662, 0.6659, 0.0551], ["Si", 0.334, 0.9997, 0.0546], ["Si", 0.1673, 0.1659, 0.0543], ["Si", 0.3334, 0.5002, 0.0546], ["Si", 0.4992, 0.8331, 0.0553], ["Si", 0.4994, 0.3334, 0.0541], ["Si", 0.6666, 0.6662, 0.0544], ["Si", 0.8323, 0.9997, 0.0554], ["Si", 0.6661, 0.1668, 0.055], ["Si", 0.8337, 0.5006, 0.0544], ["Si", 0.9991, 0.8342, 0.0546], ["Si", 0.0013, 0.3351, 0.0548], ["C", 0.1667, 0.5, 0.0684], ["C", 0.3333, 0.8333, 0.0684], ["C", 0.1667, 1.0, 0.0684], ["C", 0.3333, 0.3333, 0.0684], ["C", 0.5, 0.6667, 0.0684], ["C", 0.5, 0.1667, 0.0684], ["C", 0.6667, 0.5, 0.0684], ["C", 0.8333, 0.8333, 0.0684], ["C", 0.6667, 1.0, 0.0684], ["C", 0.8333, 0.3333, 0.0684], ["C", 0.0, 0.6667, 0.0684], ["C", 0.0, 0.1667, 0.0684], ["Si", 0.1667, 0.5, 0.1096], ["Si", 0.3333, 0.8333, 0.1096], ["Si", 0.1667, 1.0, 0.1096], ["Si", 0.3333, 0.3333, 0.1096], ["Si", 0.5, 0.6667, 0.1096], ["Si", 0.5, 0.1667, 0.1096], ["Si", 0.6667, 0.5, 0.1096], ["Si", 0.8333, 0.8333, 0.1096], ["Si", 0.6667, 1.0, 0.1096], ["Si", 0.8333, 0.3333, 0.1096], ["Si", 0.0, 0.6667, 0.1096], ["Si", 0.0, 0.1667, 0.1096], ["C", 0.1667, 0.6667, 0.1233], ["C", 0.3333, 0.0, 0.1233], ["C", 0.1667, 0.1667, 0.1233], ["C", 0.3333, 0.5, 0.1233], ["C", 0.5, 0.8333, 0.1233], ["C", 0.5, 0.3333, 0.1233], ["C", 0.6667, 0.6667, 0.1233], ["C", 0.8333, 0.0, 0.1233], ["C", 0.6667, 0.1667, 0.1233], ["C", 0.8333, 0.5, 0.1233], ["C", 0.0, 0.8333, 0.1233], ["C", 0.0, 0.3333, 0.1233], ["Si", 0.1667, 0.6667, 0.1644], ["Si", 0.3333, 0.0, 0.1644], ["Si", 0.1667, 0.1667, 0.1644], ["Si", 0.3333, 0.5, 0.1644], ["Si", 0.5, 0.8333, 0.1644], ["Si", 0.5, 0.3333, 0.1644], ["Si", 0.6667, 0.6667, 0.1644], ["Si", 0.8333, 0.0, 0.1644], ["Si", 0.6667, 0.1667, 0.1644], ["Si", 0.8333, 0.5, 0.1644], ["Si", 0.0, 0.8333, 0.1644], ["Si", 0.0, 0.3333, 0.1644], ["C", 1.0, 0.5, 0.1779], ["C", 0.1667, 0.8333, 0.1779], ["C", 0.0, 0.0, 0.1779], ["C", 0.1667, 0.3333, 0.1779], ["C", 0.3333, 0.6667, 0.1779], ["C", 0.3333, 0.1667, 0.1779], ["C", 0.5, 0.5, 0.1779], ["C", 0.6667, 0.8333, 0.1779], ["C", 0.5, 1.0, 0.1779], ["C", 0.6667, 0.3333, 0.1779], ["C", 0.8333, 0.6667, 0.1779], ["C", 0.8333, 0.1667, 0.1779], ["Si", 1.0, 0.5, 0.2192], ["Si", 0.1667, 0.8333, 0.2192], ["Si", 0.0, 0.0, 0.2192], ["Si", 0.1667, 0.3333, 0.2192], ["Si", 0.3333, 0.6667, 0.2192], ["Si", 0.3333, 0.1667, 0.2192], ["Si", 0.5, 0.5, 0.2192], ["Si", 0.6667, 0.8333, 0.2192], ["Si", 0.5, 1.0, 0.2192], ["Si", 0.6667, 0.3333, 0.2192], ["Si", 0.8333, 0.6667, 0.2192], ["Si", 0.8333, 0.1667, 0.2192], ["C", 0.1667, 0.6667, 0.2329], ["C", 0.3333, 0.0, 0.2329], ["C", 0.1667, 0.1667, 0.2329], ["C", 0.3333, 0.5, 0.2329], ["C", 0.5, 0.8333, 0.2329], ["C", 0.5, 0.3333, 0.2329], ["C", 0.6667, 0.6667, 0.2329], ["C", 0.8333, 0.0, 0.2329], ["C", 0.6667, 0.1667, 0.2329], ["C", 0.8333, 0.5, 0.2329], ["C", 0.0, 0.8333, 0.2329], ["C", 0.0, 0.3333, 0.2329], ["H", 0.1667, 0.6667, 0.2562], ["H", 0.3333, 0.0, 0.2562], ["H", 0.1667, 0.1667, 0.2562], ["H", 0.3333, 0.5, 0.2562], ["H", 0.5, 0.8333, 0.2562], ["H", 0.5, 0.3333, 0.2562], ["H", 0.6667, 0.6667, 0.2562], ["H", 0.8333, 0.0, 0.2562], ["H", 0.6667, 0.1667, 0.2562], ["H", 0.8333, 0.5, 0.2562], ["H", 0.0, 0.8333, 0.2562], ["H", 0.0, 0.3333, 0.2562], ["Si", 0.689, 0.5636, 0.7679], ["Si", 0.0666, 0.962, 0.749], ["O", 0.7335, 0.6388, 0.8704], ["O", 0.9299, 0.2255, 0.7298], ["O", 0.5486, 0.519, 0.6304], ["O", 0.9611, 0.0115, 0.9628], ["O", 0.1938, 0.1349, 0.9249], ["O", 0.4673, 0.8538, 0.6806], ["O", 0.1791, 0.3233, 0.9649], ["O", 0.7615, 0.4768, 0.7823], ["O", 0.3593, 0.1445, 0.9629], ["Si", 0.4914, 0.5205, 0.9283], ["O", 0.959, 0.6509, 0.817], ["Si", 0.4449, 0.5842, 0.7611], ["O", 0.9726, 0.8201, 0.6788], ["O", 0.6406, 0.831, 0.9654], ["Si", 0.8792, 0.7945, 0.8762], ["O", 0.8567, 0.1945, 0.6317], ["O", 0.663, 0.6604, 0.6832], ["O", 0.3662, 0.6395, 0.8713], ["O", 0.8795, 0.9182, 0.856], ["O", 0.8502, 0.6763, 0.9628], ["Si", 0.8493, 0.0556, 0.7335], ["O", 0.6463, 0.3012, 0.6338], ["O", 0.4533, 0.1622, 0.9061], ["Si", 0.0862, 0.7575, 0.8389], ["O", 0.5797, 0.3596, 0.8659], ["Sc", 0.8247, 0.4864, 0.9419], ["O", 0.6809, 0.5427, 0.7323], ["O", 0.3286, 0.6751, 0.9652], ["O", 0.0187, 0.7799, 0.8683], ["Si", 0.5671, 0.5316, 0.7072], ["Si", 0.704, 0.8432, 0.7826], ["O", 0.9927, 0.4822, 0.6305], ["O", 0.9014, 0.3727, 0.8163], ["Si", 0.6917, 0.4882, 0.8868], ["O", 0.2635, 0.7691, 0.7512], ["O", 0.2805, 0.158, 0.8638], ["Si", 0.9778, 0.2911, 0.8327], ["Si", 0.1885, 0.5727, 0.8701], ["O", 0.24, 0.0115, 0.7465], ["O", 0.5179, 0.9915, 0.964], ["O", 0.1975, 0.6339, 0.6757], ["O", 0.1489, 0.5952, 0.9027], ["O", 0.3357, 0.7257, 0.6289], ["O", 0.8439, 0.1397, 0.8463], ["Si", 0.0695, 0.5198, 0.6955], ["O", 0.2841, 0.1858, 0.8074], ["O", 0.4617, 0.8416, 0.9167], ["O", 0.6542, 0.1344, 0.6798], ["O", 0.143, 0.5025, 0.7254], ["Si", 0.1504, 0.1841, 0.7898], ["O", 0.1414, 0.3444, 0.6318], ["Sc", 0.1332, 0.2768, 0.7207], ["O", 0.2245, 0.9191, 0.9213], ["Si", 0.7604, 0.9626, 0.8467], ["Si", 0.2905, 0.0838, 0.8325], ["O", 0.5192, 0.5022, 0.7776], ["O", 0.2874, 0.5505, 0.7723], ["O", 0.9658, 0.5859, 0.7024], ["Si", 0.3571, 0.7109, 0.6631], ["O", 0.8931, 0.8374, 0.9098], ["O", 0.6252, 0.884, 0.8698], ["O", 0.0918, 0.4068, 0.857], ["Si", 0.5851, 0.9144, 0.9433], ["O", 0.4421, 0.5474, 0.726], ["O", 0.694, 0.8874, 0.8156], ["O", 0.0459, 0.0093, 0.7813], ["O", 0.8498, 0.6911, 0.6304], ["O", 0.4957, 0.5141, 0.9633], ["O", 0.0026, 0.3635, 0.6791], ["O", 0.5124, 0.0202, 0.6313], ["O", 0.0036, 0.5132, 0.9633], ["O", 0.6747, 0.3332, 0.9648], ["O", 0.0328, 0.544, 0.773], ["O", 0.6496, 0.8002, 0.633], ["Si", 0.5779, 0.9904, 0.7003], ["O", 0.2027, 0.2682, 0.7594], ["Si", 0.3194, 0.0895, 0.9289], ["O", 0.7378, 0.0103, 0.9254], ["O", 0.1364, 0.834, 0.6319], ["Si", 0.4485, 0.1982, 0.8716], ["Si", 0.8895, 0.1017, 0.9427], ["O", 0.9844, 0.7938, 0.7372], ["Si", 0.9119, 0.5071, 0.7978], ["O", 0.0139, 0.2163, 0.921], ["Sc", 0.2301, 0.7285, 0.9354], ["Si", 0.5019, 0.7582, 0.8896], ["Si", 0.5613, 0.1538, 0.6541], ["Si", 0.9966, 0.3423, 0.6441], ["O", 0.7702, 0.7341, 0.7785], ["O", 0.3237, 0.4149, 0.9172], ["O", 0.4744, 0.0011, 0.7255], ["Si", 0.357, 0.2468, 0.6699], ["O", 0.7074, 0.9683, 0.7127], ["O", 0.5462, 0.757, 0.7671], ["O", 0.9967, 0.979, 0.6317], ["O", 0.1828, 0.9164, 0.8247], ["O", 0.4904, 0.3902, 0.6864], ["O", 0.847, 0.1803, 0.9673], ["O", 0.1795, 0.6818, 0.8465], ["Sc", 0.0196, 0.8715, 0.941], ["Si", 0.0264, 0.7597, 0.7052], ["O", 0.9932, 0.0318, 0.7268], ["O", 0.3317, 0.2306, 0.6334], ["Si", 0.1821, 0.2791, 0.9313], ["O", 0.828, 0.4809, 0.8991], ["O", 0.0657, 0.2429, 0.8105], ["Si", 0.9914, 0.8329, 0.6444], ["O", 0.5535, 0.6739, 0.9118], ["O", 0.2157, 0.2192, 0.687], ["O", 0.4197, 0.602, 0.6643], ["O", 0.1453, 0.8115, 0.9669], ["O", 0.4208, 0.1356, 0.6715], ["Si", 0.5818, 0.6504, 0.6527], ["O", 0.2024, 0.8497, 0.7029], ["Si", 0.1814, 0.5963, 0.7564], ["O", 0.6034, 0.469, 0.9178], ["O", 0.7946, 0.9949, 0.7659], ["O", 0.449, 0.1027, 0.8432], ["Si", 0.3021, 0.9131, 0.7319]]}, "structure_after_r2scan": {"lattice_angstrom": [[9.228, 5.328, 0.0], [-9.228, 5.328, 0.0], [0.0, 0.0, 45.956]], "sites_fractional": [["Si", 0.9981, 0.4989, 0.5952], ["Si", 0.1639, 0.8341, 0.5963], ["Si", 0.9991, 0.9981, 0.5964], ["Si", 0.1646, 0.3358, 0.5963], ["Si", 0.3334, 0.6741, 0.5956], ["Si", 0.3322, 0.1777, 0.599], ["Si", 0.5079, 0.5018, 0.5957], ["Si", 0.6634, 0.8272, 0.5972], ["Si", 0.5016, 0.0017, 0.596], ["Si", 0.6623, 0.3266, 0.598], ["Si", 0.834, 0.6683, 0.5949], ["Si", 0.8349, 0.1683, 0.5957], ["C", 0.1641, 0.6675, 0.5824], ["C", 0.3327, 0.0047, 0.5849], ["C", 0.1644, 0.1682, 0.5836], ["C", 0.3361, 0.5032, 0.5845], ["C", 0.5023, 0.8358, 0.5824], ["C", 0.5005, 0.3327, 0.5829], ["C", 0.6687, 0.6682, 0.5814], ["C", 0.831, 0.9979, 0.5843], ["C", 0.6681, 0.1668, 0.5824], ["C", 0.8291, 0.4972, 0.5839], ["C", 0.0002, 0.8344, 0.5811], ["C", 0.9999, 0.3342, 0.5811], ["Si", 0.1658, 0.6668, 0.5414], ["Si", 0.3329, 0.0014, 0.5425], ["Si", 0.1663, 0.1666, 0.542], ["Si", 0.3338, 0.5005, 0.5422], ["Si", 0.5011, 0.834, 0.5415], ["Si", 0.5001, 0.3326, 0.5419], ["Si", 0.6672, 0.6672, 0.5411], ["Si", 0.8324, 0.9991, 0.5421], ["Si", 0.6671, 0.167, 0.5416], ["Si", 0.8318, 0.4987, 0.5419], ["Si", 0.0001, 0.8336, 0.541], ["Si", 0.9999, 0.3332, 0.541], ["C", 0.1667, 0.5, 0.528], ["C", 0.3333, 0.8333, 0.528], ["C", 0.1667, 1.0, 0.528], ["C", 0.3333, 0.3333, 0.528], ["C", 0.5, 0.6667, 0.528], ["C", 0.5, 0.1667, 0.528], ["C", 0.6667, 0.5, 0.528], ["C", 0.8333, 0.8333, 0.528], ["C", 0.6667, 1.0, 0.528], ["C", 0.8333, 0.3333, 0.528], ["C", 0.0, 0.6667, 0.528], ["C", 0.0, 0.1667, 0.528], ["Si", 0.1667, 0.5, 0.4867], ["Si", 0.3333, 0.8333, 0.4867], ["Si", 0.1667, 1.0, 0.4867], ["Si", 0.3333, 0.3333, 0.4867], ["Si", 0.5, 0.6667, 0.4867], ["Si", 0.5, 0.1667, 0.4867], ["Si", 0.6667, 0.5, 0.4867], ["Si", 0.8333, 0.8333, 0.4867], ["Si", 0.6667, 1.0, 0.4867], ["Si", 0.8333, 0.3333, 0.4867], ["Si", 0.0, 0.6667, 0.4867], ["Si", 0.0, 0.1667, 0.4867], ["C", 0.1667, 0.6667, 0.473], ["C", 0.3333, 0.0, 0.473], ["C", 0.1667, 0.1667, 0.473], ["C", 0.3333, 0.5, 0.473], ["C", 0.5, 0.8333, 0.473], ["C", 0.5, 0.3333, 0.473], ["C", 0.6667, 0.6667, 0.473], ["C", 0.8333, 0.0, 0.473], ["C", 0.6667, 0.1667, 0.473], ["C", 0.8333, 0.5, 0.473], ["C", 0.0, 0.8333, 0.473], ["C", 0.0, 0.3333, 0.473], ["Si", 0.1667, 0.6667, 0.4319], ["Si", 0.3333, 0.0, 0.4319], ["Si", 0.1667, 0.1667, 0.4319], ["Si", 0.3333, 0.5, 0.4319], ["Si", 0.5, 0.8333, 0.4319], ["Si", 0.5, 0.3333, 0.4319], ["Si", 0.6667, 0.6667, 0.4319], ["Si", 0.8333, 0.0, 0.4319], ["Si", 0.6667, 0.1667, 0.4319], ["Si", 0.8333, 0.5, 0.4319], ["Si", 0.0, 0.8333, 0.4319], ["Si", 0.0, 0.3333, 0.4319], ["C", 1.0, 0.5, 0.4184], ["C", 0.1667, 0.8333, 0.4184], ["C", 0.0, 0.0, 0.4184], ["C", 0.1667, 0.3333, 0.4184], ["C", 0.3333, 0.6667, 0.4184], ["C", 0.3333, 0.1667, 0.4184], ["C", 0.5, 0.5, 0.4184], ["C", 0.6667, 0.8333, 0.4184], ["C", 0.5, 1.0, 0.4184], ["C", 0.6667, 0.3333, 0.4184], ["C", 0.8333, 0.6667, 0.4184], ["C", 0.8333, 0.1667, 0.4184], ["Si", 1.0, 0.5, 0.3772], ["Si", 0.1667, 0.8333, 0.3772], ["Si", 0.0, 0.0, 0.3772], ["Si", 0.1667, 0.3333, 0.3772], ["Si", 0.3333, 0.6667, 0.3772], ["Si", 0.3333, 0.1667, 0.3772], ["Si", 0.5, 0.5, 0.3772], ["Si", 0.6667, 0.8333, 0.3772], ["Si", 0.5, 1.0, 0.3772], ["Si", 0.6667, 0.3333, 0.3772], ["Si", 0.8333, 0.6667, 0.3772], ["Si", 0.8333, 0.1667, 0.3772], ["C", 0.1667, 0.6667, 0.3634], ["C", 0.3333, 0.0, 0.3634], ["C", 0.1667, 0.1667, 0.3634], ["C", 0.3333, 0.5, 0.3634], ["C", 0.5, 0.8333, 0.3634], ["C", 0.5, 0.3333, 0.3634], ["C", 0.6667, 0.6667, 0.3634], ["C", 0.8333, 0.0, 0.3634], ["C", 0.6667, 0.1667, 0.3634], ["C", 0.8333, 0.5, 0.3634], ["C", 0.0, 0.8333, 0.3634], ["C", 0.0, 0.3333, 0.3634], ["H", 0.1667, 0.6667, 0.3402], ["H", 0.3333, 0.0, 0.3402], ["H", 0.1667, 0.1667, 0.3402], ["H", 0.3333, 0.5, 0.3402], ["H", 0.5, 0.8333, 0.3402], ["H", 0.5, 0.3333, 0.3402], ["H", 0.6667, 0.6667, 0.3402], ["H", 0.8333, 0.0, 0.3402], ["H", 0.6667, 0.1667, 0.3402], ["H", 0.8333, 0.5, 0.3402], ["H", 0.0, 0.8333, 0.3402], ["H", 0.0, 0.3333, 0.3402], ["Si", 0.0029, 0.5028, 0.9987], ["Si", 0.1642, 0.8282, 0.0019], ["Si", 0.9917, 0.0025, 0.0007], ["Si", 0.1706, 0.3321, 0.9999], ["Si", 0.3313, 0.6659, 0.0004], ["Si", 0.3385, 0.1596, 0.9984], ["Si", 0.4993, 0.4999, 0.999], ["Si", 0.6596, 0.829, 0.0009], ["Si", 0.5037, 0.9965, 0.9999], ["Si", 0.6679, 0.3327, 0.9997], ["Si", 0.8352, 0.6664, 0.9988], ["Si", 0.835, 0.1709, 0.0021], ["C", 0.1657, 0.6642, 0.0148], ["C", 0.3355, 0.9959, 0.0133], ["C", 0.168, 0.1626, 0.0121], ["C", 0.334, 0.4993, 0.0133], ["C", 0.4977, 0.8308, 0.0148], ["C", 0.4986, 0.3318, 0.0123], ["C", 0.6672, 0.6653, 0.0126], ["C", 0.8278, 0.999, 0.0143], ["C", 0.6661, 0.1661, 0.0139], ["C", 0.8349, 0.5007, 0.0134], ["C", 0.9979, 0.8368, 0.0131], ["C", 0.0047, 0.336, 0.0134], ["Si", 0.1663, 0.6656, 0.0551], ["Si", 0.3343, 0.9993, 0.0546], ["Si", 0.1673, 0.1656, 0.0543], ["Si", 0.3334, 0.4999, 0.0545], ["Si", 0.4992, 0.8329, 0.0552], ["Si", 0.4994, 0.333, 0.0541], ["Si", 0.6667, 0.666, 0.0543], ["Si", 0.832, 0.9994, 0.0552], ["Si", 0.6662, 0.1664, 0.0549], ["Si", 0.8338, 0.5003, 0.0543], ["Si", 0.9991, 0.834, 0.0546], ["Si", 0.0015, 0.3349, 0.0546], ["C", 0.1667, 0.5, 0.0684], ["C", 0.3333, 0.8333, 0.0684], ["C", 0.1667, 1.0, 0.0684], ["C", 0.3333, 0.3333, 0.0684], ["C", 0.5, 0.6667, 0.0684], ["C", 0.5, 0.1667, 0.0684], ["C", 0.6667, 0.5, 0.0684], ["C", 0.8333, 0.8333, 0.0684], ["C", 0.6667, 1.0, 0.0684], ["C", 0.8333, 0.3333, 0.0684], ["C", 0.0, 0.6667, 0.0684], ["C", 0.0, 0.1667, 0.0684], ["Si", 0.1667, 0.5, 0.1096], ["Si", 0.3333, 0.8333, 0.1096], ["Si", 0.1667, 1.0, 0.1096], ["Si", 0.3333, 0.3333, 0.1096], ["Si", 0.5, 0.6667, 0.1096], ["Si", 0.5, 0.1667, 0.1096], ["Si", 0.6667, 0.5, 0.1096], ["Si", 0.8333, 0.8333, 0.1096], ["Si", 0.6667, 1.0, 0.1096], ["Si", 0.8333, 0.3333, 0.1096], ["Si", 0.0, 0.6667, 0.1096], ["Si", 0.0, 0.1667, 0.1096], ["C", 0.1667, 0.6667, 0.1233], ["C", 0.3333, 0.0, 0.1233], ["C", 0.1667, 0.1667, 0.1233], ["C", 0.3333, 0.5, 0.1233], ["C", 0.5, 0.8333, 0.1233], ["C", 0.5, 0.3333, 0.1233], ["C", 0.6667, 0.6667, 0.1233], ["C", 0.8333, 0.0, 0.1233], ["C", 0.6667, 0.1667, 0.1233], ["C", 0.8333, 0.5, 0.1233], ["C", 0.0, 0.8333, 0.1233], ["C", 0.0, 0.3333, 0.1233], ["Si", 0.1667, 0.6667, 0.1644], ["Si", 0.3333, 0.0, 0.1644], ["Si", 0.1667, 0.1667, 0.1644], ["Si", 0.3333, 0.5, 0.1644], ["Si", 0.5, 0.8333, 0.1644], ["Si", 0.5, 0.3333, 0.1644], ["Si", 0.6667, 0.6667, 0.1644], ["Si", 0.8333, 0.0, 0.1644], ["Si", 0.6667, 0.1667, 0.1644], ["Si", 0.8333, 0.5, 0.1644], ["Si", 0.0, 0.8333, 0.1644], ["Si", 0.0, 0.3333, 0.1644], ["C", 1.0, 0.5, 0.1779], ["C", 0.1667, 0.8333, 0.1779], ["C", 0.0, 0.0, 0.1779], ["C", 0.1667, 0.3333, 0.1779], ["C", 0.3333, 0.6667, 0.1779], ["C", 0.3333, 0.1667, 0.1779], ["C", 0.5, 0.5, 0.1779], ["C", 0.6667, 0.8333, 0.1779], ["C", 0.5, 1.0, 0.1779], ["C", 0.6667, 0.3333, 0.1779], ["C", 0.8333, 0.6667, 0.1779], ["C", 0.8333, 0.1667, 0.1779], ["Si", 1.0, 0.5, 0.2192], ["Si", 0.1667, 0.8333, 0.2192], ["Si", 0.0, 0.0, 0.2192], ["Si", 0.1667, 0.3333, 0.2192], ["Si", 0.3333, 0.6667, 0.2192], ["Si", 0.3333, 0.1667, 0.2192], ["Si", 0.5, 0.5, 0.2192], ["Si", 0.6667, 0.8333, 0.2192], ["Si", 0.5, 1.0, 0.2192], ["Si", 0.6667, 0.3333, 0.2192], ["Si", 0.8333, 0.6667, 0.2192], ["Si", 0.8333, 0.1667, 0.2192], ["C", 0.1667, 0.6667, 0.2329], ["C", 0.3333, 0.0, 0.2329], ["C", 0.1667, 0.1667, 0.2329], ["C", 0.3333, 0.5, 0.2329], ["C", 0.5, 0.8333, 0.2329], ["C", 0.5, 0.3333, 0.2329], ["C", 0.6667, 0.6667, 0.2329], ["C", 0.8333, 0.0, 0.2329], ["C", 0.6667, 0.1667, 0.2329], ["C", 0.8333, 0.5, 0.2329], ["C", 0.0, 0.8333, 0.2329], ["C", 0.0, 0.3333, 0.2329], ["H", 0.1667, 0.6667, 0.2562], ["H", 0.3333, 0.0, 0.2562], ["H", 0.1667, 0.1667, 0.2562], ["H", 0.3333, 0.5, 0.2562], ["H", 0.5, 0.8333, 0.2562], ["H", 0.5, 0.3333, 0.2562], ["H", 0.6667, 0.6667, 0.2562], ["H", 0.8333, 0.0, 0.2562], ["H", 0.6667, 0.1667, 0.2562], ["H", 0.8333, 0.5, 0.2562], ["H", 0.0, 0.8333, 0.2562], ["H", 0.0, 0.3333, 0.2562], ["Si", 0.6926, 0.547, 0.7676], ["Si", 0.0705, 0.949, 0.7492], ["O", 0.7381, 0.6271, 0.8697], ["O", 0.9336, 0.2119, 0.7306], ["O", 0.549, 0.5133, 0.6302], ["O", 0.9597, 0.0069, 0.9628], ["O", 0.1901, 0.1207, 0.9258], ["O", 0.4697, 0.8467, 0.6803], ["O", 0.1812, 0.3198, 0.9646], ["O", 0.7666, 0.4607, 0.7817], ["O", 0.3601, 0.1401, 0.9632], ["Si", 0.4948, 0.5106, 0.9286], ["O", 0.9619, 0.6355, 0.8169], ["Si", 0.449, 0.5686, 0.7611], ["O", 0.9778, 0.8127, 0.6789], ["O", 0.6393, 0.8254, 0.9654], ["Si", 0.8846, 0.7814, 0.8759], ["O", 0.8559, 0.1898, 0.6315], ["O", 0.6675, 0.6507, 0.6829], ["O", 0.3707, 0.6278, 0.8712], ["O", 0.886, 0.9071, 0.8563], ["O", 0.8511, 0.6731, 0.963], ["Si", 0.8523, 0.0416, 0.7333], ["O", 0.6445, 0.2942, 0.6338], ["O", 0.4538, 0.1559, 0.9068], ["Si", 0.0897, 0.741, 0.8388], ["O", 0.5727, 0.3505, 0.8663], ["Sc", 0.823, 0.4825, 0.9416], ["O", 0.6852, 0.5293, 0.7319], ["O", 0.3298, 0.6722, 0.9653], ["O", 0.0233, 0.7659, 0.8681], ["Si", 0.5724, 0.521, 0.7067], ["Si", 0.7082, 0.8268, 0.7828], ["O", 0.9927, 0.4773, 0.6308], ["O", 0.9089, 0.3594, 0.8161], ["Si", 0.6928, 0.4768, 0.8865], ["O", 0.2698, 0.7554, 0.7507], ["O", 0.2765, 0.1394, 0.864], ["Si", 0.9834, 0.277, 0.833], ["Si", 0.1926, 0.5579, 0.8703], ["O", 0.2434, 0.9971, 0.7469], ["O", 0.5193, 0.988, 0.9636], ["O", 0.2017, 0.6217, 0.6766], ["O", 0.1524, 0.5812, 0.9028], ["O", 0.3352, 0.7146, 0.6294], ["O", 0.8481, 0.1264, 0.8464], ["Si", 0.0711, 0.5078, 0.6958], ["O", 0.2877, 0.1682, 0.8076], ["O", 0.4642, 0.8327, 0.9164], ["O", 0.6556, 0.1272, 0.6798], ["O", 0.1445, 0.4881, 0.7255], ["Si", 0.1544, 0.1683, 0.7902], ["O", 0.1412, 0.3397, 0.6318], ["Sc", 0.1372, 0.2642, 0.7213], ["O", 0.228, 0.91, 0.9213], ["Si", 0.7657, 0.9495, 0.8469], ["Si", 0.2929, 0.0669, 0.833], ["O", 0.5225, 0.4848, 0.7771], ["O", 0.2906, 0.5341, 0.772], ["O", 0.969, 0.5759, 0.7024], ["Si", 0.3599, 0.7019, 0.6633], ["O", 0.8963, 0.8213, 0.9097], ["O", 0.6298, 0.8711, 0.8698], ["O", 0.0979, 0.3916, 0.8572], ["Si", 0.585, 0.9085, 0.9432], ["O", 0.4482, 0.5366, 0.7259], ["O", 0.702, 0.8737, 0.8158], ["O", 0.0485, 0.9943, 0.7815], ["O", 0.85, 0.6885, 0.6306], ["O", 0.4977, 0.5074, 0.9635], ["O", 0.9997, 0.3529, 0.6791], ["O", 0.5146, 0.0131, 0.6312], ["O", 0.0061, 0.5148, 0.963], ["O", 0.6759, 0.3322, 0.9649], ["O", 0.0392, 0.5327, 0.773], ["O", 0.6491, 0.7943, 0.633], ["Si", 0.5817, 0.9824, 0.7], ["O", 0.2072, 0.253, 0.7599], ["Si", 0.32, 0.0797, 0.9295], ["O", 0.7386, 0.0048, 0.9255], ["O", 0.1369, 0.8292, 0.6318], ["Si", 0.446, 0.1871, 0.8722], ["Si", 0.8901, 0.0975, 0.9427], ["O", 0.9876, 0.7814, 0.7372], ["Si", 0.9167, 0.4925, 0.7975], ["O", 0.0163, 0.2087, 0.9209], ["Sc", 0.2221, 0.7136, 0.9362], ["Si", 0.5045, 0.748, 0.8898], ["Si", 0.5627, 0.1463, 0.6539], ["Si", 0.9958, 0.3364, 0.644], ["O", 0.7731, 0.7167, 0.7786], ["O", 0.3288, 0.3996, 0.9171], ["O", 0.4789, 0.9904, 0.7257], ["Si", 0.3594, 0.2379, 0.6695], ["O", 0.7117, 0.9592, 0.712], ["O", 0.5486, 0.7401, 0.7681], ["O", 0.9977, 0.975, 0.632], ["O", 0.1897, 0.8995, 0.8246], ["O", 0.4952, 0.3797, 0.686], ["O", 0.8488, 0.1789, 0.9668], ["O", 0.181, 0.6635, 0.8463], ["Sc", 0.0223, 0.8694, 0.9415], ["Si", 0.0305, 0.7498, 0.705], ["O", 0.9977, 0.0193, 0.7268], ["O", 0.3329, 0.2234, 0.6333], ["Si", 0.1834, 0.2692, 0.9316], ["O", 0.8271, 0.4652, 0.8985], ["O", 0.0707, 0.2272, 0.811], ["Si", 0.9929, 0.8288, 0.6444], ["O", 0.555, 0.6635, 0.9121], ["O", 0.2197, 0.2122, 0.6871], ["O", 0.4249, 0.5955, 0.6651], ["O", 0.1461, 0.8101, 0.9672], ["O", 0.4205, 0.1247, 0.6713], ["Si", 0.5858, 0.6448, 0.6526], ["O", 0.2064, 0.8386, 0.703], ["Si", 0.1867, 0.5828, 0.7563], ["O", 0.6114, 0.4647, 0.9181], ["O", 0.7968, 0.9763, 0.7652], ["O", 0.4522, 0.0916, 0.8444], ["Si", 0.3065, 0.9004, 0.7319]]}, "definitions": "The barrier for holes is the channel's valence edge less the insulator's, and that for electrons is the insulator's conduction edge less the channel's. By our own rule, the glass's valence edge passes over one filled level for every 20 anions, which in oxides usually puts it 0.2 to 0.7 eV under the highest, and with nitrogen can put it further. Its conduction edge passes over up to as many empty levels that are spread over fewer than ten atoms.", "run_times": ["r²SCAN and HSE06 on the channel's crystal (8 atoms): 8 s on 16 vCPUs (Intel Xeon).", "melt, quench and vibrations of the glass with PET-MAD, 6 runs (115 atoms): 929 to 3,135 s each on 4 vCPUs (AMD EPYC, Intel Xeon).", "r²SCAN relaxation of the glass in the DFT code, 6 runs (115 atoms): 183 to 496 s each on 16 vCPUs (AMD EPYC, Intel Xeon).", "levels of the glass in the DFT code, once with HSE06 and twice with dielectric-dependent PBE0, 6 runs (115 atoms): 244 to 432 s each on 16 vCPUs (AMD EPYC, Intel Xeon).", "melt and quench of the insulator on the channel with PET-MAD, 10 runs (289 atoms): 1,184 to 4,136 s each on 16 vCPUs (AMD EPYC, Intel Xeon).", "r²SCAN relaxation of the stack in the DFT code, 10 runs (385 atoms): 173 to 745 s each on 16 vCPUs (AMD EPYC, Intel Xeon)."]}